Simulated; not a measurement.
{"formula": "LaCuO3", "space_group": "Pbcm", "property": "elastic stiffness", "method": {"name": "r²SCAN, from the stresses under strains of about 1% with the atoms relaxed, at 0 K", "program": "dft", "known_error": "In our tests of r²SCAN on semiconductors and insulators without moments, the bulk modulus was typically 6% from the measured one (167 crystals), and the shear modulus 4%, mostly too high (57)."}, "notes": ["The constants are the independent ones, in Voigt's notation, with x along a and y in the plane of a and b.", "The first three moduli are a polycrystal's, as Hill's means of Reuss's and Voigt's bounds, and they give the sound speeds and the Debye temperature. The hydrostatic bulk modulus is a single crystal's, in the limit of zero pressure. The minimum conductivity is Cahill's estimate of what vibrations alone would carry in the same solid fully disordered, at high temperature, and isn't the crystal's.", "An elastically stable crystal can still have unstable vibrations.", "The remaining notes are on the crystal's structure and ground state.", "In our tests on oxides and fluorides of Cu or Ag that is beyond divalent, the gap in r²SCAN was typically 45 to 65% narrower than HSE06's, which may itself be too wide."], "structure": {"cell": {"a": 4.028, "b": 12.725, "c": 5.422}, "sites": [["La", "4d", 0.2406, 0.0858, 0.25], ["Cu", "4d", 0.4008, 0.826, 0.25], ["O", "4c", 0.3856, 0.25, 0], ["O", "8e", 0.2464, 0.5848, 0.5175]], "relaxed_in": "r²SCAN", "starting_structure": "a calculated one from the Alexandria database"}, "values": {"bulk_modulus_GPa": 127, "shear_modulus_GPa": 54.7, "young_modulus_GPa": 144, "poisson_ratio": 0.31, "elastically_stable": true, "elastic_constants_GPa": {"C11": 160, "C12": 88.1, "C13": 92.4, "C22": 202, "C23": 79.9, "C33": 295, "C44": 58.1, "C55": 42.2, "C66": 51.7}, "density_g_per_cm3": 5.99, "hydrostatic_bulk_modulus_GPa": 124, "bulk_modulus_bounds_GPa": [124, 131], "shear_modulus_bounds_GPa": [52.5, 56.8], "universal_anisotropy_index": 0.46, "bulk_over_shear_modulus": 2.33, "young_moduli_along_x_y_z_GPa": [109, 150, 236], "linear_compressibilities_along_x_y_z_per_TPa": [3.97, 2.66, 1.42], "longitudinal_sound_speed_km_per_s": 5.79, "transverse_sound_speed_km_per_s": 3.02, "mean_sound_speed_km_per_s": 3.38, "debye_temperature_K": 419, "minimum_lattice_thermal_conductivity_W_per_m_K": 1.1}, "ground_state": {"method": "r²SCAN", "program": "dft", "energy_above_hull_meV_per_atom": 23, "magnetic_order": "none"}, "notes_on_the_results": {"notes": ["The remaining notes are on the crystal's structure and ground state.", "The crystal lies 23 meV per atom above another structure of this formula, a measured one (COD 1551940) in space group R-3c."]}, "run_times": {"this_property": ["r²SCAN relaxation in a fixed cell for the elastic constants, 7 runs (20 atoms, 72 k-points): from 10 s (2 steps) to 20 s (5 steps) on 16 vCPUs (AMD EPYC), summing to 1.9 min."]}}